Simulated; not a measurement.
{"formula": "YTiO3", "space_group": "Pnma", "property": "relaxed structure and ground state", "method": {"name": "B3LYP", "program": "dft", "in_general": "The crystal is relaxed with density functional theory in a plane-wave PAW code, using B3LYP, a hybrid functional that was fitted to molecules, with a fifth of exact exchange, with spin. DFT starts from a learned potential's guess (PET-MAD or PET-OMat) where that lies near the starting structure, and from the starting structure too where the guess goes far. A few collinear magnetic orders are tried wherever a moment survives, and the relaxation keeps the starting symmetry unless such an order lowers it. All this is at 0 K, for perfectly ordered crystals, without zero-point energy, spin–orbit coupling, a Hubbard U or long-range dispersion forces. Here r²SCAN relaxes each crystal first and searches its magnetic orders. B3LYP then relaxes it again on a coarser k-mesh, and its energy is corrected to the usual mesh by the change that r²SCAN shows between the two. In HSE06, where we tested it, that leaves an error of about 2 meV per atom in an insulator, and up to 20 in a metal. Where both functionals give a crystal no moments and a gap of over 0.15 eV, and r²SCAN shows that the coarser mesh displaces its structure, that is corrected in the same way."}, "structure": {"cell": {"a": 5.727, "b": 7.693, "c": 5.371}, "sites": [["Y", "4c", 0.0734, 0.25, 0.479], ["Ti", "4a", 0, 0, 0], ["O", "4c", 0.4549, 0.25, 0.6247], ["O", "8d", 0.1886, 0.559, 0.693]], "relaxed_in": "B3LYP", "starting_structure": "a measured one from the Crystallography Open Database", "before_relaxation": {"space_group": "Pnma", "cell": {"a": 5.689, "b": 7.609, "c": 5.335}, "sites": [["Y", "4c", 0.0734, 0.25, 0.4789], ["Ti", "4a", 0, 0, 0], ["O", "4c", 0.4575, 0.25, 0.6209], ["O", "8d", 0.1906, 0.5582, 0.6903]]}}, "values": {"volume_Å3_per_atom": 11.83, "density_g_per_cm3": 5.19, "band_gap_eV": 2.39, "least_direct_gap_eV": 2.44, "magnetic_order": "ferromagnetic", "net_spin_moment_μB_per_formula_unit": 1.0, "largest_atomic_spin_moment_μB": 0.68}, "measured": ["Measured at 293 K: a = 5.689 Å, b = 7.609 Å and c = 5.335 Å (Hester et al., Acta Crystallographica B, 1997; COD 2101923). The relaxed volume is 2.5% larger. In the measured cell, the relaxed fractional coordinates put every atom within 0.03 Å of its measured place."], "notes_on_the_results": {"notes": ["Relaxed YTiO₃: space group Pnma, 20 atoms in the primitive cell, 11.83 Å³ per atom, 5.19 g/cm³", "Neighbours: Y has 8 O at 2.23 to 2.72 Å [1 more O at 3.31 Å]. Ti has 6 O (2 at 2.02, 2 at 2.05 and 2 at 2.11 Å) [TiO₆ octahedron, angles 86 to 94°]. O1 has 2 Ti at 2.05 Å and 2 Y at 2.23 and 2.32 Å. O2 has 2 Ti at 2.02 and 2.11 Å and 3 Y (1 at 2.29, 1 at 2.53 and 1 at 2.72 Å). The shortest Y–Ti distance is 3.11 Å, Y–Y 3.77 Å and Ti–Ti 3.85 Å.", "Formation energy: −3.595 eV per atom, from hcp Y (space group P6_3/mmc, antiferromagnetic in the lowest state that our search found in B3LYP, unlike the real metal), hcp Ti (space group P6_3/mmc) and O₂ molecules.", "Magnetism: ferromagnetic, with a net moment of 1.00 μB per formula unit (μ₀M = 0.197 T). The pairs that O bridges at over 140° are Ti–O–Ti at 3.93 Å (143°). The moments within atomic spheres, whose radii are about 0.4 of each atom's shortest bond and so grow with it, are Ti 0.68 μB. r²SCAN searched the magnetic orders from 18 collinear starts, and its best with opposed spins was then relaxed in B3LYP too. In B3LYP that lies 2.7 meV per Ti above parallel spins. In r²SCAN itself, the best order with opposed spins lies 10.2 meV per Ti above parallel spins.", "r²SCAN had relaxed the crystal to 11.50 Å³ per atom.", "Band gap (B3LYP): 2.39 eV, indirect, from a point near k = (0.4, 0.33, 0) to Γ. Both edges belong to the majority spin. The least direct gap within one spin is 2.44 eV, at a point near k = (0, 0.22, 0). On this structure r²SCAN's gap is 0.22 eV, and its least direct gap within one spin is 0.33 eV. Here k is in the reciprocal axes of the conventional cell."]}, "run_times": {"this_calculation": ["r²SCAN single point, 7 runs (20 atoms): from 7 s (72 k-points, light settings) to 30 s (36 k-points, spin-polarised) on 4 vCPUs, summing to 2.2 min.", "r²SCAN single point, 23 runs (spin-polarised): from 7 s (20 atoms, 72 k-points, light settings) to 40 s (40 atoms, 100 k-points) on 16 vCPUs, summing to 8.3 min.", "r²SCAN relaxation, 2 runs (20 atoms, spin-polarised): 2.4 min (200 k-points, 4 steps) and 2.5 min (180 k-points, 7 steps) on 16 vCPUs (Intel Xeon).", "r²SCAN+U single point, 20 runs: from 5 s (20 atoms, 24 k-points, light settings) to 36 s (40 atoms, 18 k-points, spin-polarised, light settings) on 4 vCPUs (AMD EPYC), summing to 6.7 min.", "r²SCAN+U single point, 7 runs (spin-polarised): from 15 s (40 atoms, 16 k-points, light settings) to 73 s (40 atoms, 100 k-points) on 16 vCPUs, summing to 3.8 min.", "r²SCAN+U search for the lowest filling of the orbitals, 2 runs (20 atoms, 18 k-points, spin-polarised, light settings): 7 to 88 s each on 4 vCPUs (AMD EPYC).", "B3LYP single point, 5 runs (20 atoms, spin-polarised): from 2.2 min to 9.3 min (both of those: 32 k-points) on 16 vCPUs, summing to 24 min.", "PBEsol+U single point, 4 runs (20 atoms, 18 k-points, spin-polarised): 6 to 9 s each on 4 vCPUs (AMD EPYC), summing to 29 s.", "PBEsol+U search for the lowest filling of the orbitals, 2 runs (20 atoms, 18 k-points, spin-polarised, light settings): 42 to 74 s each on 4 vCPUs (AMD EPYC).", "B3LYP relaxation, 2 runs (20 atoms, 32 k-points, spin-polarised): 15 min (8 steps) and 18 min (9 steps) on 16 vCPUs (AMD EPYC).", "r²SCAN single point with band energies, 2 runs (20 atoms, 180 k-points, spin-polarised): 19 s (bands at 30 k-points) and 28 s (bands at 117 k-points) on 16 vCPUs (AMD EPYC).", "B3LYP single point with band energies (20 atoms, 36 k-points, bands at 5 k-points, spin-polarised): 3.4 min on 16 vCPUs (AMD EPYC).", "Together these used 22 vCPU-hours."]}}